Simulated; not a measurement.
{"material": "amorphous SiO₂/largely crystalline HfO₂ with an oxide layer of 75% Ba and 25% Po", "family": "dipole layers between amorphous silica and largely crystalline hafnia", "design": {"dopant": "Ba", "codopant": "Po", "share": 25}, "added_cations_1e14_per_cm2": {"Ba": 5.44, "Po": 1.81}, "method": "Learned potentials made this structure. NEP89 quenched the two films, and PET-MAD relaxed them, and then, with every mass set to 25 u, melted the middle of the stack at 5000 K, held it at 3200 K for 4.5 ps, cooled it to 1400 K in 9 ps and then to 100 K, and relaxed it. r²SCAN at 500 eV (PAW, Γ point, dipole correction) then relaxed it for up to 12 steps, towards 0.12 eV/Å. Atoms tagged 0 stayed where the potentials put them, and those tagged 2 moved as one body. The undoped stacks' and crystalline oxides' values were calculated beforehand in the DFT code, with the same PAW files. A threshold shift is the vacuum step of a blank, which is the same stack with a layer of HfO₂, less this stack's.", "check_against_measurements": "This method missed its check: for six elements, differences between mean shifts were 0.32 V off, where 0.25 was allowed and predicting no change gives 0.44. That supports a large change's direction, and not its size. The other quantities are unchecked. No measured shift was compared for Ba. No measured shift was compared for Po.", "limits": "There is no silicon channel, gate metal or fixed charge, and the layer was put at the interface by hand. The potentials have no explicit long-range electrostatics. PET-MAD's energies favour large dipoles more than r²SCAN's do, so it probably exaggerates differences between layers. The slab's free faces can set its gap. The melt's height is fixed by an assumed volume for each oxide, which the added thickness mostly repeats.", "note": "This is one small glass. Its step scatters from glass to glass by 0.6 to 1.2 V, depending on the layer, so only the mean of many is a prediction. A state's shares are as the DFT code divides it among the atoms, and another division would give other shares.", "zero_of_the_shifts": "The blank only adds HfO₂ to HfO₂, which should shift nothing, yet its vacuum step lies 0.26 ± 0.05 V from that of the stack with no layer, for an unknown cause. So the zero of these shifts is unsure by about that much, and those from the blank were mostly more negative than the measured ones.", "threshold_shift_of_all_cells_V": {"mean": -1.208, "standard_error": 0.083, "cells": 128, "mean_from_the_stack_with_no_layer": -0.944}, "r2SCAN": {"vacuum_step_hafnia_less_silica_eV": -1.24, "slab_gap_eV": 3.425, "highest_filled_state_shares": {"O": 0.93, "Si": 0.04, "Hf": 0.0, "Ba": 0.03, "Po": 0.0}, "lowest_empty_state_shares": {"O": 0.52, "Si": 0.0, "Hf": 0.48, "Ba": 0.0, "Po": 0.0}, "threshold_shift_V": -0.435, "largest_force_left_eV_per_angstrom": 0.076, "dopants": {"Ba": {"effective_coordination_number": 6.04, "oxygen_bond_angstrom": 2.726, "share_of_its_oxygens_on_Si": 0.63, "share_of_its_oxygens_on_Hf": 0.43}, "Po": {"effective_coordination_number": 3.51, "oxygen_bond_angstrom": 2.073, "share_of_its_oxygens_on_Si": 0.29, "share_of_its_oxygens_on_Hf": 0.57}}, "Si_O_Si_bridges": 41, "oxygens_on_one_Si": 14, "O_O_bonds": 0}, "structure_from_the_learned_potentials": {"cell_angstrom": [10.5, 10.5, 30.0], "elements": "O O O Si O O O Si Si Si O O O O Si O O O O O O O O O O Si Si O O O Si Si O Si O O Si O O O Si Si Si O Si O O Si O O O O O O O O Si O Si O O Si Si O Si O Si Si O Si O O O Hf O O Hf O O Hf O O O Hf O O Hf Hf Hf O O Hf Hf O O O Hf Hf O O O O O O O Hf O Hf Hf Hf O O O O O O O Hf O O Hf O O Hf O Hf O O O Hf Hf O Hf O O O O O O O O Hf Hf O O O O O O Ba O O Ba O Po O Ba Po O Ba Ba Ba", "tags": "100111011010110110000010100110101110001000001010011100100010110000110111221221111112122221112211212222122111121212221111221121111111212112222121111111111111111111", "positions_angstrom": [[5.674, 1.19, 11.453], [8.244, 7.063, 5.27], [1.873, 1.411, 7.089], [3.361, 5.312, 11.127], [3.78, 6.066, 16.712], [2.322, 6.215, 10.279], [1.326, 9.439, 7.358], [6.354, 4.967, 10.739], [9.4, 2.443, 9.622], [7.905, 9.722, 8.565], [2.633, 5.241, 12.592], [9.821, 8.393, 6.548], [2.951, 8.153, 15.501], [4.939, 6.284, 20.712], [4.308, 3.884, 6.478], [2.679, 4.256, 15.122], [8.121, 0.851, 12.165], [9.495, 9.501, 8.895], [7.973, 9.884, 5.355], [5.726, 4.216, 5.755], [7.394, 2.097, 5.622], [3.8, 10.243, 7.583], [9.73, 0.512, 17.402], [7.485, 3.846, 7.672], [7.296, 5.678, 9.555], [7.238, 3.66, 6.059], [0.405, 1.994, 6.838], [10.259, 1.938, 10.932], [4.374, 6.169, 14.211], [1.698, 5.361, 7.825], [2.163, 9.315, 14.616], [2.68, 9.256, 8.206], [3.234, 3.817, 10.48], [3.581, 4.765, 13.888], [7.906, 1.927, 9.884], [7.784, 0.582, 7.684], [1.443, 4.853, 6.294], [3.001, 4.612, 5.784], [5.787, 3.57, 10.099], [8.394, 4.509, 5.28], [8.338, 4.94, 8.529], [3.43, 1.327, 7.479], [1.965, 6.646, 8.764], [0.536, 7.417, 8.821], [9.985, 8.742, 13.275], [4.382, 4.26, 8.082], [9.347, 4.11, 9.557], [0.031, 8.687, 7.951], [7.431, 8.528, 7.527], [2.448, 9.669, 9.724], [1.438, 10.295, 15.774], [6.396, 1.129, 17.958], [0.649, 3.451, 6.202], [0.347, 5.81, 5.491], [7.121, 9.961, 9.956], [4.195, 2.248, 6.391], [9.213, 5.822, 5.806], [9.158, 5.789, 7.433], [9.725, 1.079, 12.29], [9.852, 1.128, 5.958], [3.186, 10.2, 13.843], [0.62, 10.149, 17.159], [8.248, 0.815, 6.131], [3.086, 7.684, 8.146], [8.273, 8.459, 6.111], [10.147, 2.132, 8.234], [4.257, 7.095, 15.596], [4.359, 3.345, 9.404], [3.798, 1.894, 8.951], [7.099, 0.856, 10.863], [1.026, 8.43, 13.882], [4.919, 5.796, 11.048], [9.343, 1.031, 22.454], [5.42, 9.867, 23.155], [5.426, 1.847, 15.352], [4.146, 2.725, 24.353], [5.619, 6.188, 22.842], [9.662, 4.571, 14.514], [9.651, 7.902, 22.034], [1.146, 4.299, 19.552], [10.198, 2.034, 13.487], [3.434, 2.046, 17.613], [1.408, 0.28, 18.423], [3.039, 7.75, 24.099], [0.371, 5.999, 18.229], [1.251, 4.401, 22.66], [5.513, 2.655, 22.812], [7.973, 0.988, 23.99], [0.582, 6.397, 22.642], [2.518, 8.235, 19.515], [3.001, 5.172, 18.953], [6.551, 2.875, 16.842], [2.799, 4.404, 23.962], [3.6, 9.705, 24.548], [9.116, 3.838, 22.184], [7.344, 6.891, 21.805], [0.181, 2.599, 22.919], [2.797, 1.404, 19.313], [6.218, 8.136, 23.644], [7.068, 5.975, 24.34], [4.005, 4.308, 22.317], [6.534, 4.373, 22.435], [0.089, 9.714, 20.409], [8.933, 9.509, 23.953], [1.345, 8.345, 23.19], [8.777, 5.558, 18.126], [0.591, 2.156, 20.3], [3.231, 4.12, 17.143], [4.545, 4.441, 19.988], [8.194, 7.609, 23.514], [9.589, 4.311, 19.657], [9.342, 2.658, 24.472], [9.568, 7.38, 12.535], [1.668, 2.734, 24.524], [1.77, 6.159, 24.403], [1.323, 0.742, 22.984], [1.332, 3.626, 17.703], [0.593, 7.691, 19.336], [6.395, 4.2, 15.155], [0.998, 6.182, 20.71], [10.43, 9.838, 22.391], [4.073, 7.778, 22.441], [4.308, 0.127, 19.597], [9.8, 0.834, 19.46], [6.357, 0.045, 24.73], [7.381, 8.058, 20.148], [5.891, 9.345, 21.169], [0.321, 8.598, 17.456], [5.844, 8.133, 18.905], [4.32, 8.189, 20.235], [7.88, 3.804, 20.558], [8.161, 1.959, 19.883], [8.105, 4.301, 23.838], [7.932, 1.98, 15.266], [6.636, 0.926, 22.426], [7.153, 5.222, 19.402], [5.797, 2.739, 20.613], [6.867, 2.74, 24.32], [9.498, 6.034, 23.85], [4.023, 0.928, 22.476], [4.224, 6.016, 24.361], [6.337, 0.731, 19.922], [2.898, 1.124, 24.123], [2.936, 3.14, 20.257], [8.575, 6.562, 16.482], [7.998, 9.974, 19.74], [9.0, 9.002, 14.506], [10.364, 10.092, 12.357], [7.224, 4.759, 12.063], [0.672, 6.443, 15.701], [8.398, 3.698, 17.187], [5.584, 7.978, 15.715], [3.089, 0.671, 11.486], [8.956, 7.425, 19.175], [9.759, 2.815, 15.474], [4.449, 3.588, 13.189], [4.41, 10.385, 16.523], [6.299, 2.75, 13.715], [5.175, 3.913, 18.011], [7.9, 9.064, 16.728], [7.354, 6.5, 14.17], [10.204, 5.088, 11.953]]}, "structure_after_r2SCAN": {"cell_angstrom": [10.5, 10.5, 30.0], "elements": "O O O Si O O O Si Si Si O O O O Si O O O O O O O O O O Si Si O O O Si Si O Si O O Si O O O Si Si Si O Si O O Si O O O O O O O O Si O Si O O Si Si O Si O Si Si O Si O O O Hf O O Hf O O Hf O O O Hf O O Hf Hf Hf O O Hf Hf O O O Hf Hf O O O O O O O Hf O Hf Hf Hf O O O O O O O Hf O O Hf O O Hf O Hf O O O Hf Hf O Hf O O O O O O O O Hf Hf O O O O O O Ba O O Ba O Po O Ba Po O Ba Ba Ba", "tags": "100111011010110110000010100110101110001000001010011100100010110000110111221221111112122221112211212222122111121212221111221121111111212112222121111111111111111111", "positions_angstrom": [[5.806, 1.208, 11.522], [8.244, 7.063, 5.27], [1.873, 1.411, 7.089], [3.442, 5.358, 11.108], [4.2, 6.227, 16.656], [2.338, 6.203, 10.273], [1.326, 9.439, 7.358], [6.396, 4.992, 10.719], [9.432, 2.468, 9.619], [7.905, 9.722, 8.565], [2.813, 5.35, 12.614], [9.821, 8.393, 6.548], [3.332, 8.333, 15.494], [5.501, 6.496, 20.638], [4.308, 3.884, 6.478], [3.01, 4.419, 15.13], [8.301, 0.803, 12.144], [9.495, 9.501, 8.895], [7.973, 9.884, 5.355], [5.726, 4.216, 5.755], [7.394, 2.097, 5.622], [3.8, 10.243, 7.583], [10.195, 0.702, 17.363], [7.485, 3.846, 7.672], [7.312, 5.711, 9.53], [7.238, 3.66, 6.059], [0.405, 1.994, 6.838], [10.344, 2.007, 10.894], [4.642, 6.353, 14.129], [1.698, 5.361, 7.825], [2.588, 9.516, 14.608], [2.68, 9.256, 8.206], [3.29, 3.841, 10.506], [3.85, 4.938, 13.866], [7.956, 1.923, 9.899], [7.784, 0.582, 7.684], [1.443, 4.853, 6.294], [3.001, 4.612, 5.784], [5.825, 3.582, 10.089], [8.394, 4.509, 5.28], [8.338, 4.94, 8.529], [3.43, 1.327, 7.479], [1.965, 6.646, 8.764], [0.536, 7.417, 8.821], [10.384, 8.842, 13.224], [4.382, 4.26, 8.082], [9.356, 4.128, 9.55], [0.031, 8.687, 7.951], [7.431, 8.528, 7.527], [2.453, 9.665, 9.721], [1.882, 10.534, 15.734], [6.879, 1.32, 17.922], [0.649, 3.451, 6.202], [0.347, 5.81, 5.491], [7.157, 9.956, 9.977], [4.195, 2.248, 6.391], [9.213, 5.822, 5.806], [9.158, 5.789, 7.433], [9.898, 1.094, 12.238], [9.852, 1.128, 5.958], [3.641, 10.37, 13.837], [1.097, 10.361, 17.135], [8.248, 0.815, 6.131], [3.086, 7.684, 8.146], [8.273, 8.459, 6.111], [10.147, 2.132, 8.234], [4.631, 7.265, 15.534], [4.389, 3.347, 9.406], [3.798, 1.894, 8.951], [7.203, 0.842, 10.903], [1.437, 8.683, 13.838], [4.98, 5.852, 10.96], [9.93, 1.23, 22.399], [6.006, 10.066, 23.1], [5.693, 2.13, 15.405], [4.732, 2.924, 24.298], [6.205, 6.387, 22.787], [10.006, 4.641, 14.407], [10.237, 8.1, 21.986], [1.659, 4.472, 19.54], [10.403, 2.036, 13.434], [3.927, 2.22, 17.674], [1.89, 0.5, 18.388], [3.625, 7.949, 24.044], [0.877, 6.187, 18.14], [1.838, 4.6, 22.604], [6.099, 2.854, 22.757], [8.559, 1.187, 23.936], [1.168, 6.596, 22.587], [3.044, 8.41, 19.459], [3.503, 5.339, 18.924], [6.988, 3.068, 16.812], [3.385, 4.603, 23.907], [4.186, 9.904, 24.492], [9.691, 4.031, 22.125], [7.924, 7.096, 21.744], [0.767, 2.798, 22.864], [3.285, 1.58, 19.357], [6.805, 8.335, 23.589], [7.654, 6.174, 24.285], [4.592, 4.507, 22.262], [7.12, 4.572, 22.38], [0.63, 9.901, 20.358], [9.519, 9.708, 23.898], [1.931, 8.544, 23.134], [9.288, 5.745, 18.066], [1.116, 2.333, 20.329], [3.68, 4.276, 17.125], [5.066, 4.642, 19.944], [8.78, 7.808, 23.459], [10.101, 4.48, 19.58], [9.928, 2.857, 24.417], [10.044, 7.403, 12.594], [2.254, 2.933, 24.47], [2.356, 6.358, 24.348], [1.909, 0.941, 22.929], [1.806, 3.767, 17.712], [1.111, 7.864, 19.255], [6.795, 4.401, 15.091], [1.498, 6.364, 20.64], [11.017, 10.037, 22.336], [4.659, 7.977, 22.386], [4.808, 0.29, 19.611], [10.307, 1.018, 19.433], [6.943, 0.244, 24.675], [7.899, 8.252, 20.087], [6.467, 9.54, 21.117], [0.825, 8.8, 17.396], [6.365, 8.368, 18.831], [4.847, 8.413, 20.179], [8.416, 4.004, 20.515], [8.678, 2.152, 19.845], [8.692, 4.5, 23.783], [8.258, 2.109, 15.231], [7.222, 1.126, 22.371], [7.671, 5.392, 19.338], [6.337, 2.93, 20.561], [7.453, 2.939, 24.266], [10.084, 6.233, 23.795], [4.609, 1.128, 22.422], [4.81, 6.215, 24.306], [6.868, 0.927, 19.879], [3.485, 1.323, 24.068], [3.455, 3.329, 20.256], [9.041, 6.736, 16.414], [8.542, 10.173, 19.675], [9.373, 9.149, 14.42], [10.628, 10.146, 12.213], [7.289, 4.807, 12.033], [1.065, 6.599, 15.564], [8.863, 3.874, 17.099], [5.975, 8.125, 15.619], [3.24, 0.639, 11.469], [9.466, 7.61, 19.102], [10.084, 2.918, 15.388], [4.726, 3.777, 13.164], [4.843, 10.555, 16.537], [6.54, 2.938, 13.713], [5.652, 4.11, 17.962], [8.355, 9.244, 16.684], [7.732, 6.668, 14.116], [10.448, 5.077, 11.889]]}, "run_times": ["melt and quench of 2 cells with the learned potential PET-MAD, 64 runs (162 atoms): 1,970 to 12,846 s each on 4 vCPUs (AMD EPYC, Intel Xeon).", "r²SCAN relaxation, 128 runs (162 atoms): 371 to 2,532 s each on 16 vCPUs (AMD EPYC, Intel Xeon).", "HSE06 single point, 4 runs (162 atoms): 584 to 1,464 s each on 16 vCPUs (AMD EPYC, Intel Xeon)."]}